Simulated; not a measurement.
{"formula": "V3FeCo4", "space_group": "Amm2", "property": "plasma frequency and Fermi velocity", "method": {"name": "r²SCAN", "program": "The DFT code and BoltzTraP2 26.3.1", "known_error": "In our tests on 28 metals, its plasma frequencies missed the measured ones by 13% in the median and were mostly too high, most of all in the magnets Fe and FeSn, at 1.7 and 2.6 times the measured."}, "notes": ["BoltzTraP2 interpolated the bands from 891 irreducible k-points. The sums over the Fermi surface are at 300 K, without spin–orbit coupling. The plasma frequency is Drude's, unscreened. All electrons are taken to have one mean free path λ, which isn't calculated. Correlations that make electrons heavier are left out.", "These are the figures of the magnetic order that is given, and can change much with that order.", "The remaining notes are on the crystal's structure and ground state.", "r²SCAN puts the magnetic metals Cr, Fe and Co too low in energy beside many of their compounds, so one that has been made can seem unstable, most of all where that element is among its competing phases.", "r²SCAN can give a metal moments that are too large, or that the real one lacks, and can choose the wrong order."], "caution": "The crystal's structure or ground state is in some doubt; see the notes after the results.", "values": {"plasma_frequency_eV": 2.77, "rms_fermi_velocity_1e5_m_per_s": 2.44, "resistivity_times_mean_free_path_1e-16_ohm_m2": 17.4, "lowest_plasma_frequency_eV": 2.52, "highest_plasma_frequency_eV": 2.91, "resistivity_times_mean_free_path_along_best_axis_1e-16_ohm_m2": 16.6, "resistivity_times_mean_free_path_along_worst_axis_1e-16_ohm_m2": 19.0, "spin_polarisation_of_current_percent": 17}, "structure": {"cell": {"a": 3.97, "b": 7.575, "c": 6.199}, "sites": [["V", "2a", 0, 0, 0], ["V", "4e", 0.5, 0.222, 0.4989], ["Fe", "2b", 0.5, 0, 0.7847], ["Co", "2a", 0, 0, 0.5011], ["Co", "2b", 0.5, 0, 0.2175], ["Co", "4d", 0, 0.2486, 0.2502]], "relaxed_in": "r²SCAN", "starting_structure": "a calculated one from the Alexandria database"}, "ground_state": {"method": "r²SCAN", "program": "dft", "energy_above_hull_meV_per_atom": 153, "magnetic_order": "ferrimagnetic"}, "notes_on_the_results": {"notes": ["The plasma frequency is 2.91 eV along a, 2.85 along b and 2.52 along c, with a root mean square of 2.77.", "The resistivity times λ is 16.6 × 10⁻¹⁶ Ω m² along b, 16.7 along a and 19.0 along c, with a harmonic mean of 17.4.", "The mean plasma frequency is 2.12 eV for the majority spin and 1.78 eV for the minority spin, which add in squares. In these sums the two spins have 0.44 and 0.13 states per eV and atom, with root-mean-square velocities of 2.13 and 3.27 × 10⁵ m/s. With one relaxation time, the current's spin polarisation is 17%, in favour of the majority spin.", "The remaining notes are on the crystal's structure and ground state.", "The crystal's relaxation moved far from the starting structure.", "The crystal's relaxation began in space group Pmn2_1 with 16 atoms in the primitive cell, and ended within 0.03 Å of the higher symmetry of space group Amm2.", "Against the structure on which the magnetic orders were first compared, the lowest one's relaxation strains the crystal by up to 2.4% and shifts atoms by up to 0.05 Å."]}, "run_times": {"this_property": ["r²SCAN single point with band energies, 6 runs (8 atoms, 896 k-points, spin-polarised): from 32 s (bands at 137 k-points) to 73 s (bands at 320 k-points) on 16 vCPUs, summing to 5.1 min.", "BoltzTraP2, band interpolation and Boltzmann transport, 3 runs (8 atoms): from 10 s (16 bands, 137 irreducible k-points) to 13 s (17 bands, 891 irreducible k-points) on 4 vCPUs (Intel Xeon), summing to 35 s.", "Together these used 84 vCPU-minutes."]}}